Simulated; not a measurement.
{"formula": "Sr2GaTaO6", "space_group": "I4/m", "property": "relaxed structure and formation energy", "method": {"name": "r²SCAN", "program": "dft", "known_error": "On oxides and halides in our tests, it missed measured formation enthalpies by 0.07 eV per atom and volumes by 1% on average. Its competing phases and elements may have used any of our builds. Put on one zero, their energies agreed within 0.13 meV per atom in nine of ten, but about one magnetic run in fifty ended in another state."}, "notes": ["A learned potential took the relaxation's first steps, and DFT finished it. No distortion of lower symmetry was looked for, except any that an order of spins or orbitals brings, so the crystal may be unstable against one.", "The values with spin–orbit coupling rest on a further run, with no atom moved. All the others leave it out.", "The hull is built from a list of measured and predicted phases of these elements, in the same method. Most of those were relaxed by a learned potential and then loosely by DFT, which in a few left the potential's cell as it was.", "In our tests the cohesive energies of 22 transition metals missed by 0.4 eV per atom on average, and a compound carries its elements' errors in proportion.", "A label such as O1 counts that element's sites, in the structure's order.", "Our list of phases has no other structure of this formula, so none was compared.", "In a wide-gap oxide of Ti, V, Nb, Ta, Mo or W, the gap in r²SCAN is typically 0 to 15% below the measured edge of absorption, by our tests.", "With spin–orbit coupling a gap in r²SCAN is usually too narrow, so it needn't be nearer the real one than the gap without."], "values": {"formation_energy_eV_per_atom": -3.051, "energy_above_hull_meV_per_atom": 0, "cohesive_energy_eV_per_atom": 6.19, "band_gap_eV": 4.61, "gap_is_direct": true, "least_direct_gap_eV": 4.61, "density_g_per_cm3": 7.07, "volume_Å3_per_atom": 12.26, "magnetic_order": "none", "formation_energy_with_spin_orbit_eV_per_atom": -3.05, "band_gap_with_spin_orbit_eV": 4.5, "least_direct_gap_with_spin_orbit_eV": 4.5, "dimensions_of_bonding": 3, "is_polar": false, "nearest_neighbours_Å": {"Ga–O": 1.98, "Ta–O": 1.98, "Sr–O": 2.64}, "neighbours": {"Sr": "12 O (4 at 2.64, 4 at 2.78 and 4 at 2.95 Å) [SrO₁₂ cuboctahedron]", "Ga": "6 O at 1.98 Å [GaO₆ octahedron]", "Ta": "6 O at 1.98 Å [TaO₆ octahedron]", "O1": "1 Ta at 1.98 Å, 1 Ga at 1.98 Å (Ta–O–Ga 180°) and 4 Sr at 2.78 Å", "O2": "1 Ga at 1.98 Å, 1 Ta at 1.98 Å (Ga–O–Ta 167°) and 4 Sr (2 at 2.64 and 2 at 2.95 Å)"}, "shortest_distances_of_other_pairs_Å": {"Sr–Ga": 3.41, "Sr–Ta": 3.41, "Sr–Sr": 3.93, "Ga–Ta": 3.93}, "lowest_mixture_of_other_formulas": [{"formula": "Sr5Ta4O15", "space_group": "P-3c1", "share_of_atoms": 0.6, "formation_energy_eV_per_atom": -3.329, "structure_is_from": "the Materials Project"}, {"formula": "Sr3Ga4O9", "space_group": "P-1", "share_of_atoms": 0.4, "formation_energy_eV_per_atom": -2.548, "structure_is_from": "the Materials Project"}], "energy_above_that_mixture_meV_per_atom": -35}, "measured": ["Measured at 298 K: a = 5.575 Å and c = 7.895 Å (Barnes et al., Acta Crystallographica B, 2006; COD 2100516). The relaxed volume is 0.1% smaller. In the measured cell, the relaxed fractional coordinates put every atom within 0.09 Å of its measured place.", "Measured: volume 12.27 Å³/atom (298 K, diffraction)."], "structure": {"cell": {"a": 5.561, "c": 7.927}, "sites": [["Sr", "4d", 0, 0.5, 0.25], ["Ga", "2a", 0, 0, 0], ["Ta", "2b", 0, 0, 0.5], ["O", "4e", 0, 0, 0.2503], ["O", "8h", 0.2222, 0.2777, 0]], "relaxed_in": "r²SCAN", "before_relaxation": {"source": "a measured one from the Crystallography Open Database", "space_group": "I4/m", "cell": {"a": 5.575, "c": 7.895}, "sites": [["Sr", "4d", 0, 0.5, 0.25], ["Ga", "2a", 0, 0, 0], ["Ta", "2b", 0, 0, 0.5], ["O", "4e", 0, 0, 0.2499], ["O", "8h", 0.2327, 0.2671, 0]]}}, "notes_on_the_results": {"notes": ["Through its 12 O, Sr shares faces with 6 Sr, 4 Ga and 4 Ta, and corners with 12 Sr. Through its 6 O, Ga shares faces with 8 Sr, and corners with 6 Ta. Through its 6 O, Ta shares faces with 8 Sr, and corners with 6 Ga.", "The formation energy is relative to fcc Sr (ferromagnetic in r²SCAN, unlike the real metal; the moments lower that metal by about 8 meV per Sr atom), α-Ga, bcc Ta and O₂ molecules.", "The relaxed crystal is itself among the listed phases, one from the Materials Project, and the Materials Project or the COD lists a sample in its space group.", "No moments survive from a start with parallel spins.", "The band gap is direct, at Γ."]}, "run_times": {"relaxation_and_ground_state": ["r²SCAN single point, 3 runs (10 atoms): from 3 s (4×4×4 k-mesh) to 8 s (300 k-points) on 4 vCPUs, summing to 19 s.", "r²SCAN relaxation (10 atoms, 4×4×4 k-mesh, 7 steps): 6 s on 4 vCPUs (AMD EPYC 9R45).", "r²SCAN single point with band energies, 2 runs (10 atoms, 4×4×4 k-mesh): 5 s (bands at 26 k-points) and 12 s (bands at 80 k-points) on 4 vCPUs.", "r²SCAN+SOC single point with band energies, 2 runs (10 atoms, 4×4×4 k-mesh): 9 s (bands at 9 k-points) and 11 s (with a search for the band edges over many further k-points) on 4 vCPUs.", "Together these used 4.1 vCPU-minutes."]}}